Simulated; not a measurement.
{"formula": "Ga2TeSeS", "space_group": "Cc", "property": "orbital make-up of the electronic states", "method": {"name": "r²SCAN+rVV10, with Löwdin's projections of the states", "program": "our DFT code", "known_error": "In our tests on 61 crystals, our DFT code and VASP agreed within 0.05 eV on a centre and 1 point on a share nine times in ten, but another choice of orbitals often changes a share by 10 to 60% of itself, and typically moves a centre by 0.1 eV, or by 0.3 for an early metal's d and 0.7 for a metal's p."}, "notes": ["Our DFT code projects the states on free atoms' orbitals, made orthogonal by Löwdin's method, and our own script averages over energy, so counts and shares are approximate.", "A shell's centre is the mean energy of the middle 80% of its filled states, over all its element's atoms, and its marks are the means around their 10% and 90% points. Its count includes its share of the bonds, so a formally empty shell has one too.", "Energies are from the valence-band top, and states are counted down to −17 eV. A shell may have gaps between its marks, so its centre is a mean and needn't be a level. Weight in a distant band can pull a mark far out, and the centre too.", "The shares of the highest filled and the lowest empty state are means over any states that are degenerate with them. Those within 0.3 eV can differ, since a flatter band nearby can outweigh that state.", "The rest of the states lies in shells that aren't named, such as most elements' outer s, or in no orbital, as between the atoms.", "These states are calculated without spin–orbit coupling, which would split Se 4p and Te 5p.", "The remaining notes are on the crystal's structure and ground state.", "Without spin–orbit coupling, a narrow gap in r²SCAN+rVV10 of a compound of Sb, Te, Hg or Tl can be too wide as well as too narrow."], "structure": {"cell": {"a": 11.763, "b": 6.815, "c": 7.263, "beta": 119.81}, "sites": [["Ga", "4a", 0, 0.0786, 0], ["Ga", "4a", 0.1585, 0.4209, 0.4752], ["Te", "4a", 0.2207, 0.0904, 0.6556], ["Se", "4a", 0.366, 0.3959, 0.1117], ["S", "4a", 0.0358, 0.4128, 0.103]], "relaxed_in": "r²SCAN+rVV10", "starting_structure": "a calculated one from the Open Quantum Materials Database"}, "values": {"filled_shells": {"Ga 4s": {"electrons_per_atom": 1.1, "centre_eV": -8.05, "lower_mark_eV": -14.0, "upper_mark_eV": -4.5}, "Ga 4p": {"electrons_per_atom": 1.7, "centre_eV": null, "lower_mark_eV": null, "upper_mark_eV": -2.4}, "Te 5s": {"electrons_per_atom": 1.7, "centre_eV": -10.96, "lower_mark_eV": -11.8, "upper_mark_eV": -5.2}, "Te 5p": {"electrons_per_atom": 4.3, "centre_eV": -2.5, "lower_mark_eV": -5.7, "upper_mark_eV": -0.6}, "Se 4p": {"electrons_per_atom": 4.4, "centre_eV": -3.93, "lower_mark_eV": -7.1, "upper_mark_eV": -1.9}, "S 3p": {"electrons_per_atom": 4.5, "centre_eV": -4.26, "lower_mark_eV": -7.4, "upper_mark_eV": -2.2}}, "shares_within_0.3_eV_of_the_valence_band_top_percent": {"Te 5p": 77, "Ga 4p": 6, "S 3p": 5, "Se 4p": 4, "Ga 4s": 3, "Te 5s": 1, "the rest": 4}, "shares_within_0.3_eV_of_the_conduction_band_bottom_percent": {"Ga 4s": 41, "Te 5p": 16, "Ga 4p": 10, "Se 4p": 10, "S 3p": 6, "Te 5s": 1, "the rest": 16}, "shares_of_the_highest_filled_state_percent": {"Te 5p": 76, "S 3p": 7, "Se 4p": 6, "Ga 4p": 5, "Ga 4s": 3, "Te 5s": 1, "the rest": 3}, "shares_of_the_lowest_empty_state_percent": {"Ga 4s": 45, "Te 5p": 12, "Ga 4p": 10, "Se 4p": 9, "S 3p": 4, "Te 5s": 1, "the rest": 19}}, "ground_state": {"method": "r²SCAN+rVV10", "program": "our DFT code", "energy_above_hull_meV_per_atom": 62, "magnetic_order": "none"}, "notes_on_the_results": {"notes": ["Part of Ga 4p lies far down, among the s bands, which pull its lower mark down to −14.1 eV, and can pull its centre too, which comes out at −6.39 eV, so neither is given as a value."]}, "run_times": {"this_property": ["Our DFT code, r²SCAN+rVV10 single point with density of states (10 atoms, 5×5×5 k-mesh, 900-point k-mesh for the density of states): 62 s on 16 vCPUs (Intel Xeon)."]}}